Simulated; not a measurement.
{"subject": "Segregation of Sb in place of Si to the Σ5 (310)[001] symmetric tilt boundary of CoSi2 (fluorite)", "series": ["Guests in place of Si at the Σ5 (310)[001] symmetric tilt boundary of CoSi2 (fluorite), in which the guest changes", "Sb in place of Si at the grain boundaries of CoSi2 (fluorite), in which the boundary changes"], "method": "Plane-wave PAW r²SCAN, at a cutoff of 510 eV, with no spin–orbit coupling, zero-point energy or entropy. The periodic cell has 174 sites and one guest for every 0.89 nm² of the boundary, 8.4 Å from its images. Its size is fixed, and its second boundary, whose atoms are held, is 12.4 Å away. The learned potential PET-MAD proposed forms at the boundary from 142 starts. r²SCAN relaxed 9 of those forms, mostly the likeliest to be lowest. The perfect crystal, in a cell of 96 sites, was searched likewise. Throughout, the perfect crystal included, the guest replaces one Si atom. It may prefer another sort of site, which isn't compared here. A guest beside a vacancy wasn't tried, and a large one may lie lower there. Relaxations ran to 0.015 eV/Å, looser than the program's default, on 4 k-points with a Gaussian smearing of 0.25 eV. Each energy is a single point on 26 k-points, at a smearing of 0.15 eV, with a search for lower electronic states, extrapolated to no smearing. In those the program solves a few k-points and interpolates to the rest, which isn't its default, and the search's trials take a coarser mesh. The other cells' meshes are about as dense. The other methods are such single points on r²SCAN's lowest structures, scaled to their own volume of CoSi2: PBEsol (390 eV, lengths × 0.9993) and RPBE (390 eV, lengths × 1.0144). Neighbours are an element's atoms up to 1.25 times as far as its nearest. A segregation energy is a form's energy less that of the guest's lowest form in the perfect crystal, so a negative one means that the boundary binds it. Whether the guest would dissolve or precipitate isn't tested.", "known_errors": "In our tests on 6 cases in conducting compounds, twice the area moved the lowest segregation energy by 0.03 eV on average (3% of the mean size, and at most 0.05 eV), and the change in the work of separation by 0.02 eV on average (2% of the mean size, and at most 0.03 eV). Harder searches on other potentials found a form over 0.05 eV lower, in the bulk or at the boundary, in 1 of 20 random cases, and on the faces in 1 of 20. The wider cells were of NiAl, RuAl and TiN, the searches were in those, ZrN and TaN, and neither had a silicide or an antisite. ", "lab_check": "Too few measurements could be compared to pass or fail our segregation energies in conducting compounds. Against the only one, a loosely measured free energy in NiAl, r²SCAN bound the guest too strongly, by 438% of the measured size.", "clean_boundary": {"method": "r²SCAN", "crystal": "fluorite", "sigma": 5, "disorientation_deg": 36.87, "energy_J_m2": 1.29, "excess_volume_A": 0.22, "work_of_separation_J_m2": 3.41, "roomiest_hole_radius_A": 2.49, "roomiest_hole_radius_in_the_bulk_A": 2.3, "repeat_in_coincidence_cells": 2, "found_by": "A search of 6,984 trials on interatomic potentials, ranked by the learned PET-MAD, varied the grains' slide, the boundary's number of atoms and its repeat, at the crystal's composition. r²SCAN relaxed the lowest candidates, and this is the lowest of those that ended soundly, or the simplest that ties with it. Another form lies within 3% of its energy."}, "in_the_perfect_crystal": [{"form": "in place of Si", "r²SCAN": {"site_without_the_guest": {"neighbours": "4 Co at a mean 2.30 Å and 6 Si at a mean 2.66 Å", "Voronoi_volume_A3": 13.5}, "guest_to_neighbours_A": {"Co": [2.4, 2.4, 2.4, 2.4], "Si": [2.75, 2.75, 2.75, 2.75, 2.75, 2.75]}, "guest_Voronoi_volume_A3": 15.0, "largest_move_of_the_host_A": 0.1, "guest_Bader_charge_e": 0.32}}], "at_the_boundary": [{"form": "in place of Si, 1.8 Å from the plane", "such_places_per_nm2": 1.12, "r²SCAN": {"site_without_the_guest": {"neighbours": "4 Co at a mean 2.40 Å and 6 Si at a mean 2.75 Å", "Voronoi_volume_A3": 14.5}, "guest_to_neighbours_A": {"Co": [2.44, 2.49, 2.51, 2.56], "Si": [2.65, 2.78, 2.79, 2.81, 3.04, 3.06, 3.26]}, "guest_Voronoi_volume_A3": 16.3, "largest_move_of_the_host_A": 0.18, "guest_Bader_charge_e": 0.3, "segregation_energy_eV": -0.75}}, {"form": "in place of Si, 1.8 Å from the plane", "such_places_per_nm2": 1.12, "r²SCAN": {"site_without_the_guest": {"neighbours": "4 Co at a mean 2.41 Å and 6 Si at a mean 2.73 Å", "Voronoi_volume_A3": 14.5}, "guest_to_neighbours_A": {"Co": [2.48, 2.48, 2.5, 2.58], "Si": [2.67, 2.75, 2.76, 2.84, 2.88, 3.07, 3.27, 3.28]}, "guest_Voronoi_volume_A3": 16.1, "largest_move_of_the_host_A": 0.15, "guest_Bader_charge_e": 0.31, "segregation_energy_eV": -0.73}}, {"form": "in place of Si, on the plane", "such_places_per_nm2": 1.12, "r²SCAN": {"site_without_the_guest": {"neighbours": "5 Co at a mean 2.33 Å and 6 Si at a mean 2.91 Å", "Voronoi_volume_A3": 13.3}, "guest_to_neighbours_A": {"Co": [2.44, 2.44, 2.45, 2.51, 2.54], "Si": [2.74, 2.79, 2.95, 3.0, 3.04, 3.37]}, "guest_Voronoi_volume_A3": 15.3, "largest_move_of_the_host_A": 0.19, "guest_Bader_charge_e": 0.23, "segregation_energy_eV": -0.71}}, {"form": "in place of Si, on the plane", "such_places_per_nm2": 1.12, "r²SCAN": {"site_without_the_guest": {"neighbours": "4 Co at a mean 2.36 Å and 6 Si at a mean 2.74 Å", "Voronoi_volume_A3": 13.3}, "guest_to_neighbours_A": {"Co": [2.45, 2.46, 2.53, 2.54], "Si": [2.61, 2.76, 2.77, 2.98, 2.99, 3.02]}, "guest_Voronoi_volume_A3": 15.4, "largest_move_of_the_host_A": 0.2, "guest_Bader_charge_e": 0.13, "segregation_energy_eV": -0.7}}, {"form": "in place of Si, 0.2 Å from the plane", "such_places_per_nm2": 1.12, "r²SCAN": {"site_without_the_guest": {"neighbours": "5 Co at a mean 2.46 Å and 5 Si at a mean 2.66 Å", "Voronoi_volume_A3": 13.6}, "guest_to_neighbours_A": {"Co": [2.43, 2.55, 2.6, 2.63, 2.65], "Si": [2.64, 2.66, 2.73, 2.8, 3.08]}, "guest_Voronoi_volume_A3": 15.6, "largest_move_of_the_host_A": 0.18, "guest_Bader_charge_e": 0.25, "segregation_energy_eV": -0.67}}, {"form": "in place of Si, 1.9 Å from the plane", "such_places_per_nm2": 1.12, "r²SCAN": {"site_without_the_guest": {"neighbours": "3 Co at a mean 2.33 Å and 6 Si at a mean 2.64 Å", "Voronoi_volume_A3": 14.4}, "guest_to_neighbours_A": {"Co": [2.47, 2.47, 2.48], "Si": [2.54, 2.77, 2.77, 2.86, 2.89, 2.94]}, "guest_Voronoi_volume_A3": 17.1, "largest_move_of_the_host_A": 0.34, "guest_Bader_charge_e": 0.2, "segregation_energy_eV": -0.52}}, {"form": "in place of Si, 1.0 Å from the plane (the roomiest site)", "such_places_per_nm2": 1.12, "r²SCAN": {"site_without_the_guest": {"neighbours": "1 Co at a mean 2.18 Å and 6 Si at a mean 2.53 Å", "Voronoi_volume_A3": 15.0}, "guest_to_neighbours_A": {"Co": [2.35], "Si": [2.53, 2.58, 2.67, 2.72, 2.88, 2.89]}, "guest_Voronoi_volume_A3": 17.9, "largest_move_of_the_host_A": 0.25, "guest_Bader_charge_e": -0.12, "segregation_energy_eV": -0.5}}, {"form": "in place of Si, 1.3 Å from the plane (the tightest site)", "such_places_per_nm2": 1.12, "r²SCAN": {"site_without_the_guest": {"neighbours": "4 Co at a mean 2.26 Å and 5 Si at a mean 2.59 Å", "Voronoi_volume_A3": 12.8}, "guest_to_neighbours_A": {"Co": [2.39, 2.44, 2.45, 2.47], "Si": [2.62, 2.7, 2.71, 2.81, 2.82, 3.06]}, "guest_Voronoi_volume_A3": 15.4, "largest_move_of_the_host_A": 0.46, "guest_Bader_charge_e": 0.2, "segregation_energy_eV": 0.22}}], "lowest_form": {"segregation_energy_eV": {"r²SCAN": -0.75, "PBEsol": -0.72, "RPBE": -0.72}, "agreement": "The methods agree on the sign. In r²SCAN, PBEsol and RPBE the boundary binds the guest. They span 0.03 eV, or 4% of the largest."}, "cohesion": {"method": "The cell is parted at a weak cut, though not the weakest, by 13 Å of vacuum, with a dipole correction, and relaxed. The change in the work of separation is the guest's energy on the faces less that in its lowest form at the boundary (Rice and Wang's measure), so a positive one strengthens it and a negative one embrittles it. This is ideal brittle parting, with no plasticity, and it matters only as far as the guest gathers there. r²SCAN relaxed 8 of the potential's forms on the faces.", "lab_check": "Too few measurements could be compared to pass or fail our changes to cohesion in conducting compounds. r²SCAN had the right sign for 0 of 2 guests that mechanical tests find to strengthen NiAl's boundaries, or for 2 of 2 with the guest left where the cut finds it. No other compound was checked.", "doubts": ["Some of these results are doubtful; see the notes after them."], "with_the_guest_in_its_lowest_form_on_or_just_under_either_face": {"form": "in place of Si, 0.3 Å beyond the outermost plane of a face that ends in Co and Si", "r²SCAN": {"site_without_the_guest": {"neighbours": "4 Si at a mean 2.47 Å"}, "guest_off_that_site_A": 0.32, "guest_to_neighbours_A": {"Si": [2.68, 2.69, 2.77, 2.8]}, "largest_move_of_the_host_A": 0.1, "guest_Bader_charge_e": -0.07, "change_in_work_function_eV": -0.2, "segregation_energy_eV": -2.78}, "change_in_work_of_separation_eV_per_guest": {"r²SCAN": -2.03, "PBEsol": -1.92, "RPBE": -1.86}, "at_this_coverage": {"r²SCAN": {"J_m2": -0.36, "percent_of_the_clean_work": -10.7}}, "agreement": "The methods agree on the sign. In r²SCAN, PBEsol and RPBE it lowers the work of this parting, which may not be the easiest. They span 0.17 eV, or 8% of the largest."}, "with_the_guest_left_where_that_cut_finds_it": {"form": "in place of Si, 2.1 Å beneath the outermost plane of a face that ends in Si, though open to the vacuum", "r²SCAN": {"site_without_the_guest": {"neighbours": "4 Co at a mean 2.33 Å and 5 Si at a mean 2.62 Å", "Voronoi_volume_A3": 14.1}, "guest_off_that_site_A": 0.39, "guest_to_neighbours_A": {"Co": [2.45, 2.46, 2.51, 2.56], "Si": [2.76, 2.77, 2.86, 2.89, 3.0, 3.26, 3.39]}, "largest_move_of_the_host_A": 0.73, "guest_Bader_charge_e": 0.3, "change_in_work_function_eV": -0.03, "segregation_energy_eV": -0.8}, "change_in_work_of_separation_eV_per_guest": {"r²SCAN": -0.05, "PBEsol": 0.04, "RPBE": -0.04}, "at_this_coverage": {"r²SCAN": {"J_m2": -0.01, "percent_of_the_clean_work": -0.3}}, "agreement": "In r²SCAN, PBEsol and RPBE the value is within 0.05 eV of zero."}, "notes_on_the_results": {"doubts": ["A form that counts on the faces moves three or more of the host's atoms by over 0.6 Å in this narrow cell, so its energy may depend on the coverage. ", "In r²SCAN and RPBE, on the faces, the cell without the guest is magnetic, which may be an artefact.", "So its faces are metastable, and the value of a guest that disturbs them is unsure by up to about 0.6 eV."]}}, "structure": {"about": "The lowest form at the boundary, relaxed in r²SCAN, in Å, from the guest outwards. The boundary is normal to z.", "cell": [[10.631, 0.0, 0.0], [0.0, 8.405, 0.0], [0.0, 0.0, 24.816]], "atoms": "Sb 0.00 0.00 0.00; Co 1.38 1.92 0.62; Co -1.31 0.71 -1.99; Co 1.41 -1.72 -1.17; Co -1.34 -1.16 1.85; Si 0.00 -2.62 0.43; Si 2.77 -0.02 -0.16; Si 0.09 2.45 -1.33; Si -2.77 -0.13 -0.43; Si -2.32 0.98 1.71; Si 0.05 -0.96 -2.90; Si 1.37 1.21 2.70; Si -0.40 2.99 1.70; Si -0.01 -0.53 3.68; Si -2.62 2.45 -1.09; Si 2.78 -2.51 0.40; Si 2.70 2.39 -1.23; Si -2.56 -2.84 0.49; Si -2.62 -1.00 -2.85; Si 0.05 1.55 -3.72; Si 0.10 -3.46 -2.06; Si 2.71 -0.98 -2.89; Si 0.10 -2.95 2.89; Co -1.11 4.04 -0.36; Co -4.08 1.55 0.43; Co -2.64 3.29 1.54; Co 1.47 -4.04 1.33; Co -3.93 -1.91 -1.09; Co 4.01 0.65 -1.99; Co 4.01 -1.14 1.75; Si -2.64 -0.35 3.71; Si 3.21 2.81 1.67; Co 1.42 3.25 -2.93; Si 2.80 -0.51 3.66; Co -1.26 -2.65 -3.70; Co 1.39 -0.14 -4.56; Si -2.61 1.55 -3.69; Si -2.55 -3.53 -2.02; Si 2.70 -3.47 -2.04; Si 2.73 1.53 -3.72; Si -2.55 -3.00 2.87; Si 2.75 -2.97 2.87; Si 0.04 2.13 4.54; Si 4.78 0.96 1.69; Co 1.43 -2.12 4.53; Co -4.08 1.61 2.92; Si -5.29 -0.21 -0.36; Co -1.23 3.79 3.69; Co -1.25 0.41 5.35; Co 3.96 4.04 -0.25; Si 0.07 -1.81 -5.38; Si -2.58 2.15 4.58; Si 2.78 2.14 4.50; Co -3.93 3.24 -2.82; Si 5.30 -2.65 0.47; Si 5.30 2.41 -1.24; Co -3.93 -0.14 -4.53; Co -1.28 2.39 -5.41; Si -5.25 -1.00 -2.86; Co 4.04 -2.66 -3.70; Si 0.06 4.07 -4.58; Si -2.60 -1.81 -5.36; Si 0.07 0.73 -6.22; Si -4.97 3.49 1.53; Co -3.92 -2.06 4.44; Si 2.72 -1.82 -5.40; Si 0.08 -1.26 6.21; Si -5.23 -0.32 3.69; Si 0.06 -3.78 5.37; Si -2.59 4.05 -4.51; Si -5.27 1.53 -3.67; Si -5.31 -2.78 2.88; Co 4.21 3.74 3.56; Si -5.31 -3.53 -2.01; Si 2.73 4.08 -4.60; Co 4.03 0.40 5.38; Si -2.61 0.70 -6.22; Si 2.72 0.71 -6.23; Si -2.60 -1.26 6.21; Si 2.73 -1.28 6.22; Co 1.43 2.94 6.16; Si -2.58 -3.76 5.38; Si 2.80 -3.80 5.34; Si 0.08 1.27 7.03; Co 4.06 2.37 -5.39; Co -1.23 -0.96 -7.05; Co 1.37 -3.49 -6.29; Si -5.27 2.12 4.72; Si -2.58 1.26 7.05; Si 2.73 1.25 7.05; Co -1.26 -2.92 7.05; Si -5.26 -1.83 -5.38; Si 0.00 3.25 -7.11; Co -3.90 2.97 6.27; Co 1.41 -0.42 7.88; Si -5.27 4.04 -4.52; Co -3.93 -3.54 -6.17; Si -5.24 0.70 -6.23; Co 1.38 1.57 -7.91; Si -2.62 3.20 -7.07; Si -5.22 -1.26 6.22; Co 4.05 -0.97 -7.09; Si 2.74 3.23 -7.06; Si -5.21 -3.76 5.38; Si 0.03 -2.68 -7.95; Si -2.55 -2.68 -7.71; Co 4.09 -2.94 7.04; Si 0.07 3.77 7.84; Si 0.01 -0.04 -8.75; Si 2.76 -2.69 -7.91; Co -3.90 -0.42 7.91; Si -5.23 1.25 7.08; Si 0.08 -2.10 8.72; Co -3.92 1.50 -8.00; Co -1.25 2.10 8.73; Si -2.59 -0.25 -8.74; Si 2.75 3.77 7.86; Si -2.57 3.81 7.92; Si 2.82 -0.02 -8.76; Si -5.24 3.19 -7.05; Si -2.57 -2.09 8.77; Si 2.75 -2.11 8.73; Si 0.07 0.42 9.52; Si -5.26 -2.71 -7.85; Co 4.06 2.09 8.73; Si 0.07 2.43 -9.57; Co -1.40 4.12 -8.88; Si -2.59 0.44 9.58; Si 2.76 0.39 9.55; Si 1.46 -1.72 -9.75; Si -2.51 2.22 -9.54; Si -5.19 -0.23 -8.74; Si 2.70 2.39 -9.57; Si -5.24 3.79 7.93; Co 1.39 -3.81 9.51; Si -5.24 -2.10 8.77; Co 4.03 4.05 -8.75; Co -3.76 -2.18 -9.50; Co -1.20 -1.22 10.45; Co -1.21 0.57 -10.65; Si 0.10 2.90 10.38; Si -5.22 0.43 9.60; Si -1.98 -1.53 -10.74; Co -3.91 -3.79 9.63; Si 2.68 2.88 10.36; Si -2.53 2.96 10.41; Si -5.29 2.41 -9.56; Co 4.08 -1.24 10.47; Si -0.36 -3.38 -10.78; Co 1.40 1.09 11.25; Co 4.13 0.51 -10.68; Si 0.10 -2.96 11.21; Si 3.20 -3.53 -10.74; Co 1.38 3.46 -11.16; Si 2.72 -2.94 11.14; Si -2.50 -2.97 11.19; Si 5.06 -1.61 -10.71; Si -2.85 -4.04 -10.91; Si -5.30 2.97 10.40; Co -3.91 1.35 11.33; Co 1.48 -2.39 -11.83; Si 0.02 1.91 -12.02; Si 0.12 -0.57 12.27; Si -2.57 -0.36 12.04; Si -2.50 2.07 -11.95; Si 2.80 1.89 -12.01; Si 2.76 -0.56 12.26; Co -5.19 -3.89 -10.89; Co -3.78 -2.12 -11.99; Co -1.15 3.78 12.14; Si -5.27 -3.02 11.35; Si -5.20 -0.37 12.08; Co 3.86 3.76 12.07; Si -5.29 2.26 -11.94"}, "run_times": ["relaxations with the learned potential PET-MAD, which propose the guest's sites, 3 runs (96 to 174 atoms): 59 to 1,321 s each on 16 vCPUs (AMD EPYC, Intel Xeon).", "r²SCAN relaxation, 14 runs (96 to 174 atoms): 70 to 551 s each on 8 vCPUs (AMD EPYC, AMD EPYC 9755, Intel Xeon).", "r²SCAN single point, with a search for lower electronic states, in the DFT code, 2 runs (96 atoms): 396 to 477 s each on 8 vCPUs (AMD EPYC).", "PBEsol stresses of the perfect crystal, for its lattice, in the DFT code (3 atoms): 6 s on 16 vCPUs (AMD EPYC).", "PBEsol single point, with a search for lower electronic states, in the DFT code, 2 runs (96 atoms): 176 to 324 s each on 8 vCPUs (AMD EPYC, Intel Xeon).", "RPBE stresses of the perfect crystal, for its lattice, in the DFT code (3 atoms): 6 s on 16 vCPUs (AMD EPYC).", "RPBE single point, with a search for lower electronic states, in the DFT code, 2 runs (96 atoms): 163 to 183 s each on 8 vCPUs (AMD EPYC).", "r²SCAN single point, with a search for lower electronic states, in the DFT code, 2 runs (174 atoms): 43 to 143 s each on one H200.", "r²SCAN single point, with a search for lower electronic states, in the DFT code, 8 runs (174 atoms): 777 to 2,245 s each on 16 vCPUs (AMD EPYC, Intel Xeon).", "PBEsol single point, with a search for lower electronic states, in the DFT code (174 atoms): 545 s on 16 vCPUs (Intel Xeon).", "PBEsol single point, with a search for lower electronic states, in the DFT code, 4 runs (174 atoms): 22 to 49 s each on one H100.", "RPBE single point, with a search for lower electronic states, in the DFT code (174 atoms): 511 s on 16 vCPUs (Intel Xeon).", "RPBE single point, with a search for lower electronic states, in the DFT code, 4 runs (174 atoms): 25 to 54 s each on one H100.", "r²SCAN relaxation (174 atoms): 28 s on one H200.", "r²SCAN relaxation, 6 runs (174 atoms): 930 to 7,534 s each on 16 vCPUs (AMD EPYC, Intel Xeon).", "r²SCAN relaxation, 9 runs (174 atoms): 24 to 56 s each on one H100.", "r²SCAN single point, with a search for lower electronic states, in the DFT code, 4 runs (174 atoms): 139 to 174 s each on one H100."]}